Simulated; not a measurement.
{"formula": "Cu2ZrTe3", "space_group": "C2/m", "property": "point defect", "of": {"defect": "Sb on Te's site", "site": ["Te", "4i", 0.2499, 0, 0.2204]}, "method": {"name": "r²SCAN+rVV10 supercell at one k-point, searched from several starting structures in PBEsol, corrected for its size, and set against HSE06's band edges", "program": "VASP 6.6.1, with our DFT code for the band edges and the permittivity, and pydefect 0.10.1 for the correction", "known_error": "Twenty-four acceptors' levels were 0.26 eV from measured ones on average, and mostly too deep; formation energies were 0.5 eV off for Schottky and Frenkel pairs, nearly all in halides, and a like calculation of neutral oxygen vacancies was 0.8 eV off; those tests had no host whose gap r²SCAN closes."}, "notes": ["The remaining notes are on the crystal's structure and ground state.", "r²SCAN+rVV10 puts Cu's and Ag's filled d levels too high, so such a compound's gap is typically 0.6 to 1.1 eV too narrow, and can close."], "caution": "Some of these results are doubtful; see the notes after them.", "structure": {"cell": {"a": 20.375, "b": 4.062, "c": 7.289, "beta": 98.83}, "sites": [["Cu", "4i", 0.0487, 0, 0.1482], ["Cu", "4i", 0.2857, 0, 0.576], ["Zr", "4i", 0.3539, 0, 0.9493], ["Te", "4i", 0.079, 0, 0.8171], ["Te", "4i", 0.2499, 0, 0.2204], ["Te", "4i", 0.4154, 0, 0.6372]], "relaxed_in": "r²SCAN+rVV10", "starting_structure": "a calculated one from the Materials Project"}, "values": {"host_band_gap_eV": 0.3, "stable_charges": [0, -1], "transition_levels": [{"charges": "0/-1", "above_valence_band_eV": 0.02, "below_conduction_band_eV": 0.28, "kind": "shallow acceptor"}], "formation_energy_with_fermi_level_at_valence_band_top_eV": {"0": 0.65, "-1": 0.67}, "formation_energy_with_fermi_level_in_mid_gap_eV": 0.52, "growth_for_these_energies": {"favours_the_defect": "most", "chemical_potentials_from_elements_at_0_K_eV": {"Sb": 0.0, "Te": -0.4}, "in_equilibrium_with": ["elemental Cu", "elemental Sb", "solid ZrTe₂ from the Materials Project"]}}, "ground_state": {"method": "r²SCAN+rVV10", "program": "our DFT code", "energy_above_hull_meV_per_atom": 0, "magnetic_order": "none"}, "notes_on_the_results": {"notes": ["Charges from +1 to −1 were calculated, in a supercell of 48 atoms whose images lie 10.9 Å apart. There, at one mean-value k-point, away from Γ, VASP relaxed ten defect structures with PBEsol, and then, with r²SCAN+rVV10, the best at each charge that the defect held. A relaxation stops, often at its first step in the second functional, once it is predicted to gain under 4 meV more in the first or 8 meV in the second, and that gain is counted. One that runs out of steps may have up to 50 meV left. The size correction (after Kumagai and Oba) uses a static permittivity of 11 to 21 by axis, from our DFT code's perturbation theory with r²SCAN. That functional gives this crystal next to no gap, so the permittivity is a rough one, from a coarse k-mesh that avoids the points of high symmetry, and with the response to a field in HSE06. Of three sites it is on the one that is lowest at a charge of −1, by 0.43 and 0.48 eV in PBEsol. Its other charges were started only there, and on another site its levels may differ.", "Aligned by the mean electrostatic potential, HSE06's valence-band top lies 0.29 eV below r²SCAN+rVV10's, and its conduction-band bottom 0.02 eV above r²SCAN+rVV10's, whose bands overlap by 0.01 eV with the supercell's settings. Since its bands meet or nearly do, r²SCAN+rVV10's edges needn't be the same states as HSE06's, so whatever rests on them is rough. Spin–orbit coupling is left out, and may narrow that gap by up to a few tenths of an eV. Unless it is said below, a deep level stays put while those edges move, so its depth changes by that edge's shift.", "The level (0/−1) is shallow: no deeper state of its hole was found by a search that began in PBEsol, and a hydrogen-like model with a calculated band mass of 0.3 free-electron masses binds it by roughly 0.019 eV.", "At a charge of −1, it has 3 Cu at 2.58 to 2.64 Å and 3 Zr at 3.03 Å, where Te had 3 Cu at 2.58 to 2.68 Å and 3 Zr at 3.05 to 3.11 Å.", "With so narrow a gap in r²SCAN the bands are far from parabolic, so the band mass is rough, and so is a shallow level's depth. Only the nearest neighbours are listed, so longer bonds may be left out."]}, "run_times": {"this_property": ["Our DFT code, r²SCAN single point (12 atoms, 36 k-points): 10 s on 4 vCPUs (AMD EPYC).", "Our DFT code, r²SCAN single point (12 atoms, 360 k-points): 16 s on 16 vCPUs (AMD EPYC).", "Our DFT code, r²SCAN single point with band energies, 3 runs (12 atoms, 160 k-points): from 10 s (bands at 21 k-points) to 22 s (bands at 233 k-points) on 16 vCPUs (AMD EPYC), summing to 43 s.", "Our DFT code, r²SCAN single point with band energies (12 atoms, 80 k-points, bands at 4 k-points): 20 s on 4 vCPUs (AMD EPYC).", "Our DFT code, HSE06 single point with band energies, 4 runs (12 atoms, 64 k-points): from 6.2 min (bands at 3 k-points) to 8.2 min (bands at 11 k-points) on 16 vCPUs (AMD EPYC), summing to 30 min.", "Our DFT code, HSE06 single point (12 atoms, 64 k-points): 3.6 min on 16 vCPUs (AMD EPYC).", "Our DFT code, r²SCAN DFPT permittivity and Born charges with their ground state, stopped by an error (12 atoms, 36 k-points): 4.5 min on 16 vCPUs (AMD EPYC).", "Our DFT code, HSE06 DFPT permittivity and Born charges with their ground state (12 atoms, 36 k-points): 46 min on 32 vCPUs (AMD EPYC).", "Our DFT code, r²SCAN DFPT Γ-point phonons with their ground state (12 atoms, 36 k-points): 19 min on 16 vCPUs (AMD EPYC).", "pydefect, finite-size charge corrections, 9 runs: 2 to 3 s each on 4 vCPUs (AMD EPYC), summing to 22 s.", "Its runs, timed or not, include those on the perfect crystal, and any on an element, but not those behind its hull of competing phases."]}}